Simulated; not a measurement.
{"formula": "C11H10N4O", "space_group": "Aea2", "property": "band gap", "method": {"name": "HSE06, without phonons or spin–orbit coupling, but for the values that name the coupling", "program": "dft", "known_error": "In our tests on crystals of molecules or rare-gas atoms, HSE06's gap was 2 to 4.6 eV narrower than our G₀W₀'s and 3.8 narrower than one measured band gap, though 0.3 above one edge of absorption."}, "notes": ["HSE06's band edges were sought on its k-mesh, at points where the ground state's bands lie at or near their edges, and where its own levels pointed to a narrower gap. So a place that symmetry doesn't fix is usually taken from those bands, and is only rough.", "Coordinates of k are in the reciprocal axes of the conventional cell."], "values": {"band_gap_eV": 4.14, "gap_type": "indirect, but nearly direct", "valence_top_at": "near k = (0, 0.29, 0)", "conduction_bottom_at": "near k = (0, 0.09, 0)", "least_direct_gap_eV": 4.17, "least_direct_gap_at": "near k = (0, 0.18, 0.02)", "band_gap_with_spin_orbit_eV": 4.14}, "structure": {"cell": {"a": 13.409, "b": 6.921, "c": 9.9}, "sites": [["C", "4a", 0, 0, 0], ["C", "8b", 0.0918, 0.1953, 0.4733], ["C", "8b", 0.0946, 0.1409, 0.6098], ["C", "8b", 0.1318, 0.066, 0.3792], ["C", "8b", 0.1698, 0.3502, 0.06], ["C", "8b", 0.1723, 0.3937, 0.9231], ["H", "8b", 0.0694, 0.3995, 0.3257], ["H", "8b", 0.0649, 0.2356, 0.6865], ["H", "8b", 0.128, 0.0994, 0.2725], ["H", "8b", 0.1992, 0.214, 0.0971], ["H", "8b", 0.204, 0.292, 0.8518], ["O", "4a", 0, 0, 0.1239], ["N", "8b", 0.0508, 0.3662, 0.4239], ["N", "8b", 0.1311, 0.4711, 0.1511]], "relaxed_in": "r²SCAN+rVV10", "starting_structure": "a measured one from the Crystallography Open Database"}, "ground_state": {"method": "r²SCAN+rVV10", "program": "dft", "energy_above_hull_meV_per_atom": 190, "band_gap_eV": 3.36, "magnetic_order": "none"}, "notes_on_the_results": {"notes": ["At their nearest, the two edges' k-points lie 0.18 Å⁻¹ apart.", "Spin–orbit coupling doesn't change the gap in r²SCAN on this structure, and so is taken not to change HSE06's."]}, "run_times": {"this_property": ["HSE06 single point with band energies (52 atoms, 16 k-points, bands at 7 k-points): 44 s on 16 vCPUs (AMD EPYC).", "r²SCAN single point (52 atoms, 24 k-points): 23 s on 4 vCPUs (AMD EPYC).", "r²SCAN single point (52 atoms, 108 k-points): 16 s on 16 vCPUs (AMD EPYC).", "r²SCAN single point with band energies, 3 runs (52 atoms, 24 k-points): from 14 s (bands at 27 k-points) to 25 s (bands at 67 k-points) on 16 vCPUs (AMD EPYC), summing to 54 s.", "r²SCAN+SOC single point with band energies (52 atoms, 24 k-points, with a search for the band edges over many further k-points): 87 s on 16 vCPUs (AMD EPYC).", "Together these used 55 vCPU-minutes.", "Of these, the runs added for a study of the band edges with spin–orbit coupling (methods run: r²SCAN, r²SCAN+SOC) used 43 vCPU-minutes.", "A calculation may also rest on runs that weren't added for it."]}}